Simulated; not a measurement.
{"formula": "Sc4Rh5In", "space_group": "P4/mmm", "property": "plasma frequency and Fermi velocity", "method": {"name": "r²SCAN", "program": "The DFT code and BoltzTraP2 26.3.1", "known_error": "In our tests on 28 metals, its plasma frequencies missed the measured ones by 13% in the median and were mostly too high, most of all in the magnets Fe and FeSn, at 1.7 and 2.6 times the measured."}, "caution": "Some of these results are doubtful; see the notes after them.", "values": {"plasma_frequency_eV": null, "rms_fermi_velocity_1e5_m_per_s": null, "resistivity_times_mean_free_path_1e-16_ohm_m2": null}, "structure": {"cell": {"a": 3.22, "c": 15.916}, "sites": [["Sc", "2g", 0, 0, 0.1007], ["Sc", "2g", 0, 0, 0.3017], ["Rh", "1c", 0.5, 0.5, 0], ["Rh", "2h", 0.5, 0.5, 0.1997], ["Rh", "2h", 0.5, 0.5, 0.3988], ["In", "1b", 0, 0, 0.5]], "relaxed_in": "r²SCAN", "starting_structure": "a calculated one from the Alexandria database"}, "ground_state": {"method": "r²SCAN", "program": "dft", "energy_above_hull_meV_per_atom": 37, "magnetic_order": "none"}, "notes_on_the_results": {"notes": ["The sums over the Fermi surface are at 300 K, without spin–orbit coupling. The plasma frequency is Drude's, unscreened. All electrons are taken to have one mean free path λ, which isn't calculated. Correlations that make electrons heavier are left out. The figures below failed a check, so they are only a guide, and aren't given as values.", "The plasma frequency is 2.43 eV in the ab plane and 2.11 along c, with a root mean square of 2.33. The root-mean-square velocity is 3.98 × 10⁵ m/s. On their own k-mesh, these sums have 0.22 states per eV and atom at the Fermi level.", "The resistivity times λ is 36.4 × 10⁻¹⁶ Ω m² in the ab plane and 49.9 along c, with a harmonic mean of 40.0.", "These figures aren't quite converged: between the two densest k-meshes that were used, the lowest, the middle and the highest plasma frequency differ by 0.00, 0.12 and 0.12 eV, and their root mean square by 4%.", "These figures fail our check of the slopes at some points, where the interpolated ones are about 8% too shallow."]}, "run_times": {"this_property": ["r²SCAN single point with band energies (10 atoms, 288 k-points, bands at 56 k-points): 18 s on 4 vCPUs (AMD EPYC).", "r²SCAN single point with band energies, 29 runs (10 atoms, 288 k-points): from 9 s (bands at 132 k-points) to 31 s (bands at 1,101 k-points) on 16 vCPUs, summing to 10 min.", "BoltzTraP2, band interpolation and Boltzmann transport, 5 runs (10 atoms, 9 bands): from 6 s (56 irreducible k-points) to 33 s (1,965 irreducible k-points) on 4 vCPUs (AMD EPYC), summing to 65 s.", "BoltzTraP2, band interpolation and Boltzmann transport, 2 runs (10 atoms, 9 bands): 2.7 min (5,400 irreducible k-points) and 17 min (14,309 irreducible k-points) on 32 vCPUs.", "Together these used 13 vCPU-hours."]}}